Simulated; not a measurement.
{"step": "CHNH* → HCN* + H*", "face": "HfSi(210)", "about": "Part of a network of reactions for the thermal atomic layer deposition of HfSi on itself. The slab was cut from the crystal at rev-vdW-DF2's lattice (a = 6.878, b = 3.778, c = 5.234 Å), and is 6.0 Å thick, with its lowest 42% of atoms held and Si outermost. In rev-vdW-DF2 it had the lowest surface energy of 39 endings of 9 low-index faces that aren't polar, each in its smallest cell, at chemical potentials midway between those of the film's equilibria with its two neighbouring solids. In rev-vdW-DF2's tests of this slab with Cl, CO and an adatom, a finer k-mesh than the energies' moved an energy of adsorption by up to 0.004 eV (0.2%), a wider cell (where the site was the same) by 0.009 eV (0.5%), and more held layers by 0.07 eV (4.1%), where the percentages are of those energies' mean size.", "method": "Plane-wave PAW DFT in our DFT code. rev-vdW-DF2 made the structures and vibrations, from starts that learned potentials proposed, and r²SCAN+rVV10, optB88-vdW and RPBE are single points on those structures. optB88-vdW is close kin to rev-vdW-DF2, so their agreement shows little, and RPBE has no dispersion, so it binds large fragments too weakly. A star marks what is adsorbed. Each fragment is alone in its cell on a clean face, where a film that grows is crowded and rough. Energies are electronic, with no zero-point energy unless they say so. The slab is Hf24Si24, with its lowest 20 atoms held, in a cell of 1.07 nm² by 22.5 Å, with a dipole correction. Its k-mesh is 2×2 shifted for structures and 3×3 for energies, which are extrapolated from a Gaussian smearing of 0.2 eV. Each energy had a search for lower electronic states. rev-vdW-DF2's also tested for a magnet, and the other methods have spin only where it found one. Wavenumbers are with the slab held still, so by the reduced mass the stretch of a bond to one of its atoms is too low, by up to about half where that atom is much the lighter. Reactants and products are each at their lowest found, and apart, from runs that aren't among those timed here. Atoms count as bonded within 1.22 times the sum of their covalent radii plus 0.1 Å, and hollows of different stacking aren't told apart.", "search": "The learned potential PET-MAD began 18 scans and 40 guesses with the bonds half made, and refined the lowest, which it also tried at 24 other places. Another learned potential climbed from 32 copies of the lowest tops. DFT tried 3 of the lowest paths, and a lower one may exist. Moves between sites and conformers are taken to be faster than the step. One calculator jumped between all these structures, which is the likely cause of any warning on its trajectory's energy.", "known_errors": ["Against 15 barriers of small molecules on Ru, Rh, Ir and NiAl, derived from measurements (three are those of functionals that match molecular beams, one of them RPBE), the mean absolute error was 0.41 eV (46% of the mean size) in rev-vdW-DF2, 0.50 (55%) in r²SCAN+rVV10, 0.35 (39%) in optB88-vdW and 0.16 (18%) in RPBE. On average rev-vdW-DF2 put the 7 from the gas 0.56 eV (77%) too low, the 5 splittings on the surface 0.29 eV (31%) too low and the 3 recombinations 0.28 eV (22%) too high. In rev-vdW-DF2, 29 differences between them of over 0.2 eV (0.87 on average) were 58% off, and 86% had the right sign. So rev-vdW-DF2 missed our pass mark (0.2 eV and 25%, with differences under 50% off and 85% right in sign). RPBE met it. Trends between faces are barely tested. No measured case had a halogen, a precursor or a large ligand, or was on Mo or a silicide.", "A random 162 steps were searched again on PET-MAD alone, about three times as hard and from another seed. In rev-vdW-DF2 its top was over 0.1 eV lower (about 14% of a typical barrier) in 24, and that much higher in 11. Only 10 of the lower ones were converged saddles that lead to the products, and those were at most 0.5 eV lower.", "As a test of the program alone, VASP made r²SCAN+rVV10 single points on the same structures for 1099 steps of smaller fragments without spin. Its barriers differed from our DFT code's by a mean 0.004 eV (0.6% of their mean size), and by at most 0.03."], "outcome": "The top is a saddle that was converged on DFT's forces, with a negative curvature along its mode. DFT relaxations from its two sides gave the structures before and after it. Those could stop at 0.05 eV/Å, so either may be a shelf and no true minimum.", "top_above_the_reactants_eV": {"rev-vdW-DF2": 1.33, "r²SCAN+rVV10": 1.43, "optB88-vdW": 1.39, "RPBE": 1.4, "range": "0.10 eV, 7% of their mean size (0.10 eV without RPBE)"}, "reaction_energy_eV": {"rev-vdW-DF2": 0.23, "r²SCAN+rVV10": 0.2, "optB88-vdW": 0.28, "RPBE": 0.36, "range": "0.16 eV, 60% of their mean size (0.08 eV without RPBE)", "signs": "agree"}, "rates": {"about": "By transition-state theory, at kT/h over the highest in free energy of the top and the two sides, with no tunnelling, diffusion or count of equivalent paths. Where two fragments meet, a constant is per site, and is to be multiplied by both coverages. The adsorbate's atoms vibrate harmonically on a rigid slab, with imaginary modes and those under 50 cm⁻¹ raised to that, which understates the entropy of what is loosely bound.", "°C": [200, 300, 400], "forward": {"rev-vdW-DF2_zero_point_change_to_the_top_eV": -0.22, "rev-vdW-DF2_prefactor_over_the_top_at_300_°C_per_s": "1.7e+13", "log10_rate_constant_per_s": {"rev-vdW-DF2": [1.3, 3.5, 5.0], "r²SCAN+rVV10": [0.2, 2.6, 4.2], "optB88-vdW": [0.7, 2.9, 4.5], "RPBE": [0.5, 2.8, 4.5], "range": [1.1, 0.9, 0.8], "range_without_RPBE": [1.1, 0.9, 0.8]}}, "backward": {"rev-vdW-DF2_zero_point_change_to_the_top_eV": -0.05, "rev-vdW-DF2_prefactor_over_the_top_at_300_°C_per_s": "1.6e+13", "log10_rate_constant_per_s": {"rev-vdW-DF2": [2.0, 4.0, 5.4], "r²SCAN+rVV10": [0.6, 2.8, 4.4], "optB88-vdW": [1.9, 3.9, 5.3], "RPBE": [2.6, 4.5, 5.8], "range": [2.0, 1.7, 1.4], "range_without_RPBE": [1.4, 1.2, 1.0]}}}, "in_rev-vdW-DF2": {"apart": {"CHNH*": "C to 1 Hf and 1 Si; N to 2 Hf", "HCN*": "C to 2 Hf and 1 Si; N to 2 Hf and 1 Si", "H*": "H to 2 Hf"}, "along_the_path": {"before": {"eV_against_the_top_on_the_structures_mesh": -1.31, "parting_N3–H4_Å": 1.03, "bonded": "C to 1 Hf and 1 Si; N to 2 Hf"}, "top": {"eV_against_the_top_on_the_structures_mesh": 0.0, "parting_N3–H4_Å": 1.51, "bonded": "C to 1 Hf and 1 Si; N to 2 Hf; H to 1 Hf"}, "after": {"eV_against_the_top_on_the_structures_mesh": -0.65, "parting_N3–H4_Å": 2.79, "bonded": "C to 1 Hf and 1 Si; N to 2 Hf; H to 2 Hf"}}, "at_the_top": {"bonds_to_the_slab_Å": {"C1–Si(s)": [1.92], "C1–Hf(s)": [2.4], "N3–Hf(s)": [2.15, 2.3], "H4–Hf(s)": [2.06]}, "own_bonds_Å": {"C1–H2": 1.1, "C1–N3": 1.36}, "bader_charge_e": -1.71, "bader_charges_e": {"C1": -0.4, "H2": 0.04, "N3": -1.21, "H4": -0.14}, "work_function_eV": {"clean": 4.4, "with_it": 4.35}, "d_band_centre_of_the_bonded_atoms_when_clean_eV": 1.42, "largest_move_of_a_slab_atom_Å": 0.32, "wavenumbers_cm-1": "1248i 154 304 368 400 534 680 694 1148 1160 1207 2926", "structure_Å": "C1 0.00 0.00 1.15; H2 0.56 -0.02 2.10; N3 -0.97 -0.93 0.91; H4 -0.59 -2.35 0.58; Hf(s) 0.52 -1.30 -0.80; Si(s) -0.11 1.55 0.03; Hf(s) -2.45 0.00 -0.35"}}, "run_times": ["a search for a fragment's poses with the learned potential PET-MAD (52 atoms): 157 s on 16 vCPUs (Intel Xeon).", "a search for a step's saddles with the learned potential PET-MAD (52 atoms): 482 s on 16 vCPUs (AMD EPYC).", "rev-vdW-DF2 search for a saddle and its ends in our DFT code, with the learned potential PET-MAD choosing the steps (52 atoms): 1,615 s on 16 vCPUs (Intel Xeon).", "rev-vdW-DF2 relaxation of a slab in our DFT code (48 atoms): 69 s on 16 vCPUs (Intel Xeon).", "rev-vdW-DF2 single point on a slab in our DFT code, with a search for lower electronic states, 3 runs (48 to 52 atoms): 25 to 262 s each on 16 vCPUs (Intel Xeon).", "r²SCAN+rVV10 single point on a slab in our DFT code, with a search for lower electronic states, 2 runs (48 to 52 atoms): 90 to 104 s each on 16 vCPUs (AMD EPYC).", "optB88-vdW single point on a slab in our DFT code, with a search for lower electronic states, 2 runs (48 to 52 atoms): 50 to 54 s each on 16 vCPUs (AMD EPYC).", "RPBE single point on a slab in our DFT code, with a search for lower electronic states, 2 runs (48 to 52 atoms): 24 to 35 s each on 16 vCPUs (AMD EPYC).", "searches for saddles and their ends with a learned potential, and not DFT (52 atoms): 11 s on one shared H100.", "rev-vdW-DF2 force constants of an adsorbate by finite differences in our DFT code (52 atoms): 296 s on 16 vCPUs (AMD EPYC)."]}